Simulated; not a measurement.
{"formula": "ZnS", "space_group": "P3m1", "property": "large polarons", "method": {"name": "r²SCAN, by Fröhlich's model and Feynman's solution of it, from the band masses, the Born charges and the vibrations at Γ", "program": "dft", "known_error": "In our tests on six simple semiconductors and halides, the electrons' coupling lay within 20% of the value that follows from measurements in five (listed by Devreese, arXiv:cond-mat/0004497) and was half of it in CuCl (whose measured phonon we took from memory), and holes, edges of d or f bands and compounds of Pb, Bi or Po weren't tested."}, "notes": ["Masses are in electron masses, at the polar phonons' energy from each band edge, and α is the Fröhlich coupling. The model leaves out short-range forces, which can trap a carrier whatever its α.", "The remaining notes are on the crystal's structure and ground state.", "The gap in r²SCAN is typically 20 to 30% too narrow, by our tests."], "structure": {"cell": {"a": 3.81, "c": 43.599}, "sites": [["Zn", "1a", 0, 0, 0], ["Zn", "1a", 0, 0, 0.1429], ["Zn", "1a", 0, 0, 0.2859], ["Zn", "1a", 0, 0, 0.5001], ["Zn", "1a", 0, 0, 0.7143], ["Zn", "1b", "1/3", "2/3", 0.2144], ["Zn", "1b", "1/3", "2/3", 0.4286], ["Zn", "1b", "1/3", "2/3", 0.5716], ["Zn", "1b", "1/3", "2/3", 0.7857], ["Zn", "1b", "1/3", "2/3", 0.9287], ["Zn", "1c", "2/3", "1/3", 0.0715], ["Zn", "1c", "2/3", "1/3", 0.3573], ["Zn", "1c", "2/3", "1/3", 0.643], ["Zn", "1c", "2/3", "1/3", 0.8572], ["S", "1a", 0, 0, 0.0894], ["S", "1a", 0, 0, 0.2324], ["S", "1a", 0, 0, 0.4465], ["S", "1a", 0, 0, 0.6608], ["S", "1a", 0, 0, 0.9465], ["S", "1b", "1/3", "2/3", 0.1608], ["S", "1b", "1/3", "2/3", 0.3751], ["S", "1b", "1/3", "2/3", 0.5181], ["S", "1b", "1/3", "2/3", 0.7322], ["S", "1b", "1/3", "2/3", 0.8751], ["S", "1c", "2/3", "1/3", 0.0179], ["S", "1c", "2/3", "1/3", 0.3037], ["S", "1c", "2/3", "1/3", 0.5894], ["S", "1c", "2/3", "1/3", 0.8036]], "relaxed_in": "r²SCAN", "starting_structure": "a calculated one from the Materials Project"}, "values": {"electron_frohlich_coupling": 0.526, "electron_polaron_binding_meV": 22, "electron_polaron_mass_m_e": 0.22, "hole_frohlich_coupling": null, "hole_polaron_binding_meV": null, "hole_polaron_mass_m_e": null, "mean_longitudinal_polar_phonon_meV": 42}, "ground_state": {"method": "r²SCAN", "program": "dft", "energy_above_hull_meV_per_atom": 0, "magnetic_order": "none"}, "notes_on_the_results": {"notes": ["ε∞ is 5.42 and ε₀ is 8.49, and 1/ε∞ − 1/ε₀, as a mean over directions, is 0.0668. The longitudinal polar modes that screen most lie at about 42 meV.", "Electrons, at Γ: the conductivity mass is 0.20, and α uses ⟨√m⟩² = 0.19. Summed over the polar modes, α is 0.53, and with a mean phonon of 42 meV the length √(ħ/2mω) is 21.5 Å. The polaron is bound by 22.5 meV, and its mass is 0.22.", "Holes, at Γ: the conductivity mass is 1.3, and α uses ⟨√m⟩² = 1.0, over 3 bands. Summed over the polar modes, α is 1.21, and with a mean phonon of 42 meV the length √(ħ/2mω) is 9.4 Å. The polaron is bound by 52.0 meV, and its mass is 1.7. By direction and band, the masses run from about 0.38 to 2.7 or more, so one mass stands for them only roughly. None of these numbers for the holes counts as a value, since in some directions their band turns back short of the energy at which its mass is fitted, so that the fitted masses jump from one direction to the next.", "Each band within 0.12 eV of an edge is calculated out to 0.4 Å⁻¹ from it, and interpolated smoothly between the calculated directions. The conductivity mass is from the carriers' mean squared speed in those bands, by Boltzmann's weights. Their kT is set to two fifths of the phonons' energy, so that a parabolic band's current would be carried at that energy.", "For the coupling and the range of masses, a band is taken as a parabola in each direction, which understates α and the polaron's mass where it flattens further out. Where it doesn't reach the phonons' energy, the parabola is fitted where it comes nearest to that, and is rough. In the coupling, a split-off band counts by its Boltzmann factor at 300 K, or is left out if it's over 0.04 eV away and flat in some direction. A polaron's mass is the conductivity mass times the factor that Feynman's whole solution gives for the ellipsoid that best fits its band."]}, "run_times": {"this_property": ["r²SCAN DFPT Γ-point phonons, permittivity and Born charges with their ground state (28 atoms, 49 k-points, further k-points of its own for the field's response): 4.5 min on 16 vCPUs (Intel Xeon).", "r²SCAN single point with band energies (28 atoms, 36 k-points, bands at 56 k-points): 48 s on 16 vCPUs (AMD EPYC).", "Together these used 84 vCPU-minutes."]}}